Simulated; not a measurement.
{"formula": "Mg2HgTe3", "space_group": "Cc", "property": "point defect", "of": {"defect": "Li on Hg's site"}, "method": {"name": "DD-RSH-CAM supercell at one k-point, with the atoms held where r²SCAN+rVV10 left them after a search in PBEsol, and corrected for its size", "program": "VASP 6.6.1, with our DFT code for the band gap and the permittivities, and pydefect 0.10.1 for the correction", "known_error": "Four deep acceptors' levels were 0.4 to 1.2 eV deeper than measured."}, "notes": ["Charges from +1 to −1 were calculated, in a supercell of 48 atoms whose images lie 12.1 Å apart. There, at one mean-value k-point, away from Γ, VASP relaxed nine defect structures with PBEsol, and then, with r²SCAN+rVV10, the best at each charge that the defect held. A relaxation stops, often at its first step in the second functional, once it is predicted to gain under 4 meV more in the first or 8 meV in the second, and that gain is counted. One that runs out of steps may have up to 50 meV left. The size correction (after Kumagai and Oba) uses a static permittivity of 10.3 to 11.1 by axis.", "This Li has no valence electron left to give once the defect's charge is −1, so at +1 the further holes are on the host's atoms. Only the nearest neighbours are listed, so longer bonds may be left out.", "The remaining notes are on the crystal's structure and ground state.", "The gap in r²SCAN+rVV10 is typically 20 to 30% too narrow, by our tests.", "With spin–orbit coupling a gap in r²SCAN+rVV10 is usually too narrow, so it needn't be nearer the real one than the gap without."], "caution": "Some of these results are doubtful; see the notes after them.", "structure": {"cell": {"a": 7.917, "b": 13.709, "c": 7.936, "beta": 109.59}, "sites": [["Mg", "4a", 0, 0.0827, 0], ["Mg", "4a", 0.0044, 0.2496, 0.5006], ["Hg", "4a", 0.0025, 0.4159, 0.9991], ["Te", "4a", 0.3739, 0.0854, 0.1207], ["Te", "4a", 0.3771, 0.253, 0.6286], ["Te", "4a", 0.3832, 0.4161, 0.128]], "relaxed_in": "r²SCAN+rVV10", "starting_structure": "a calculated one from the Alexandria database"}, "values": {"host_band_gap_eV": 2.56, "stable_charges": [1, -1], "further_charges_may_be_stable": true, "transition_levels": [{"charges": "+1/-1", "above_valence_band_eV": 0.23, "below_conduction_band_eV": 2.33}]}, "ground_state": {"method": "r²SCAN+rVV10", "program": "our DFT code", "energy_above_hull_meV_per_atom": 12, "magnetic_order": "none"}, "notes_on_the_results": {"notes": ["VASP then ran DD-RSH-CAM on three of the defect's structures and on the perfect cell, with the atoms held. Those are the states that were stable in r²SCAN or might become so, and the hybrid hasn't tested any other charge. The valence-band top is the perfect cell's highest level, moved by r²SCAN's step from its k-point to the true top, and the gap of 2.6 eV is DD-RSH-CAM's by our DFT code. These values leave out spin–orbit coupling, which narrows the ground state's gap by 0.24 eV. DD-RSH-CAM's share of exact exchange falls from 100% at short range to 15% at long range, which is the inverse of the crystal's electronic permittivity, and is half way between at 0.4 Å.", "As the Fermi level rises through the gap, the defect's charge goes from +1 to −1. (+1/−1) lies 0.23 eV above the valence-band top and 2.33 eV below the conduction-band bottom. It takes more than one electron at once (negative U), and there the charge 0 lies 0.15 eV higher by a hydrogen-like estimate.", "Counting from the valence-band top, the study from r²SCAN+rVV10's energies, in HSE06's gap of 2.1 eV, has (0/−1) shallow, about 0.077 eV from the valence-band top by a hydrogen-like model.", "At a charge of −1, it has 4 Te at 2.74 Å, where Hg had 4 Te at 2.84 Å. At a charge of +1, it has 4 Te at 2.62 to 2.79 Å, where Hg had 4 Te at 2.84 Å, and lies 0.6 Å off the site, and 2 Te atoms have moved 1.0 Å off their sites, and two Te have formed a bond of 2.79 Å.", "In DD-RSH-CAM some of the charge is in a band at a charge of 0, so that state is left out.", "These further numbers aren't settled. A state at a charge of 0 isn't counted, since some of the charge is in a band. If it is counted, then by DD-RSH-CAM's own states, at +1, 0 and −1, (+1/0) lies 0.09 eV above the valence-band top, and (0/−1) lies 0.36 eV above the valence-band top. The energy of so spread a hole depends on the cell. At its one k-point, the perfect crystal's highest filled level lies 0.04 eV below the valence-band top, and the hole gains up to 0.23 eV by exchange with itself.", "A charge of 0 came out stable in r²SCAN, and here its energy is only an estimate, so the level that skips it may be false."]}, "run_times": {"this_property": ["Our DFT code, r²SCAN DFPT permittivity and Born charges with their ground state (12 atoms, 36 k-points, 6×6×6 k-mesh for the density and further k-points of its own for the field's response): 8 s on one H100 GPU.", "Our DFT code, RPA@r²SCAN dielectric matrix at one q-point with its ground state (12 atoms, 1 k-point, 1,692 empty bands, 150 eV screening cutoff): 35 s on 16 vCPUs (AMD EPYC).", "Our DFT code, DD-RSH-CAM single point (12 atoms, 3×3×3 k-mesh): 2.7 min on 16 vCPUs (AMD EPYC).", "Our DFT code, DD-RSH-CAM's screened stand-in single point with band energies (12 atoms, 3×3×3 k-mesh, bands at 4 k-points): 4.3 min on 16 vCPUs (AMD EPYC).", "Our DFT code, r²SCAN single point, 2 runs (12 atoms): 13 s (3×3×3 k-mesh) and 30 s (96 k-points) on 4 vCPUs (AMD EPYC).", "Our DFT code, r²SCAN single point with band energies (12 atoms, 3×3×3 k-mesh, bands at 80 k-points): 18 s on 16 vCPUs (AMD EPYC).", "Our DFT code, r²SCAN single point with band energies, 4 runs (12 atoms): from 15 s (3×3×3 k-mesh, bands at 8 k-points) to 34 s (60 k-points, bands at 4 k-points) on 4 vCPUs (AMD EPYC), summing to 85 s.", "Our DFT code, HSE06 single point with band energies (12 atoms, 3×3×3 k-mesh, bands at 3 k-points): 2.5 min on 16 vCPUs (AMD EPYC).", "Our DFT code, r²SCAN DFPT Γ-point phonons, permittivity and Born charges with their ground state (12 atoms, 36 k-points, 6×6×6 k-mesh for the density and further k-points of its own for the field's response): 3.6 min on 16 vCPUs (AMD EPYC).", "pydefect, finite-size charge corrections, 10 runs: 2 to 3 s each on 4 vCPUs (AMD EPYC), summing to 27 s.", "Its runs, timed or not, include those on the perfect crystal, and the semilocal search for the defect's structures."]}}